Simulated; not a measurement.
{"film": "amorphous In–Ga–Zn oxide (In:Ga:Zn = 1:1:4)", "defect": "one Cl in place of an O", "series": "Cl atoms in place of O in amorphous In–Ga–Zn oxide (In:Ga:Zn = 1:1:4), from site to site", "method": "Plane-wave PAW DFT in our DFT code, at the one k-point (¼, ¼, ¼) and at the film's own fixed lattice. r²SCAN found the structures, with the middle of a smooth cutoff at 330 eV in the searches and then at 540 eV. HSE06, DD-PBE0 and HISS are single points at those structures, at 510 eV. DD-PBE0 has 1/ε∞ = 0.272 of exact exchange, by the film's calculated ε∞, and HISS is a double range-separated hybrid. An even number of electrons was relaxed without spin, and then tested for a lower magnetic state in r²SCAN, but not in the hybrids. \"HSE06, relaxed\" is no single point, but has each structure converged again in HSE06. At each charge DFT relaxed starting structures about the site. Where a first round of those gave a form of the wanted sort, with an even number of electrons, a learned potential proposed more. The lowest form of that sort was taken, which needn't be the lowest in the cell. Where hops were searched, it then settled, step by step, into any lower minimum that it reaches with its charge kept, either over less than 0.2 eV or, if that minimum is no hop away, by a way no higher than its lowest hop. The film wasn't annealed about it. At +1 it's the ion Cl⁻ at the chosen O's site, or within 2.5 Å of it. At −1, r²SCAN searched for a form that traps two further electrons on metals, of which one lies within 4.2 Å of that site or of the ion. Where there is none, or the level (+1/−1) lies over the conduction edge, it's a shallow donor as far as this search shows, and any such trap is at most metastable. Its starts had the ion at or beside its site, so that form and level are for an ion that has had no time to diffuse away. Parting into a neutral vacancy and a distant ion is often lower, and is estimated apart, where both were calculated. That adds the vacancy's formation energy to that of the added ion that is its cell's lowest in r²SCAN, with no interaction or barrier. Charge 0 wasn't searched, since all three traps of one electron that we tested gave it to the band in a larger cell. A formation energy has the Fermi level at the same method's conduction edge, counts Cl from ½Cl₂ and O from ½O₂ at rest, and has Kumagai and Oba's correction for a charge's images. A level (q/q′) is the Fermi level at which those charges' lowest forms tie. Unless they say otherwise, levels are counted from the same method's conduction edge in the perfect cell, with its atoms at rest, so a positive one is in the band. The valence edge is that cell's highest filled level, and a level under it means that the holes would rather be in the band. Two charges' forms may lie at different places, and what is calculated from both then includes the energy of that move. The edges are from a 2×2×2 mesh through Γ. Electrons that spread over more than a quarter of the atoms are the band's, and give no value. Atoms' charges and spins, lengths and harmonic wavenumbers are r²SCAN's, the last with all but the defect's own atoms held. A free energy adds the ideal gases, those atoms' modes and an O₂'s spin states, less the chosen O's three modes for each O of the film that those atoms include or replace, and no other change in the film's vibrations or edges. To see whether the glass itself had relaxed, each of r²SCAN's forms was undone and relaxed, which can miss a gain. A form one hop away wasn't, and may include one. It's the end of a hop that was recorded, and others may end lower. In, Ga and Zn count as bonded to O, F or N within 2.65, 2.35 and 2.5 Å, and to Cl within 0.35 more. Two anions are bonded within 2.1 Å, or 2.3 with Cl. A metal's count of O leaves out an added O₂. Its bond to O is broken or made if it passes that length by 0.15 Å on both sides. Coordinates are in Å from the middle of the defect's anions, or from the O that has most of a lone hole, as are a form's distances to the chosen site and to other forms. The film's change leaves out any atom that is added or taken out, with its bonds.", "film's_making": "The film is modelled by 6 cubic, periodic and stoichiometric cells of 156 atoms, with no surface and no hydrogen of their own. A learned potential cooled each from a melt, at 10 K/ps from 1,900 to 700 K, at no pressure. 2 more of this film's cells were dropped for beginning to crystallise. r²SCAN relaxed the cells to zero pressure, though a cube keeps a shear stress of about 1 GPa, and aged them: it put a vacancy (neutral, and +2) or a proton at each O, or a hydride beside each metal atom, relaxed, undid that and relaxed again, and kept any form that was over 0.04 eV lower with no O–O or metal–metal bond. A wider search can still find lower ones. A sputtered or ALD film isn't made so, and its structure may differ.", "known_errors": "At 30 sites of ten such defects in three compositions, r²SCAN's search was repeated with up to twice the starts and other random shakes. Of their 55 forms, 51 kept their energy within 0.05 eV. The other four differed by 0.3 to 0.5 eV (20 to 35% of r²SCAN's mean gap), two each way, so a search can miss a lower form. The two that fell were among the five traps beside F or Cl, so the level (+1/−1) may well be too high, there by 0.15 eV. In cells four times as large, relaxed again in r²SCAN at the lower cutoff and with no new search, 55 formation energies moved by 0.13 eV, and 39 levels by 0.12 (root mean squares; both about 9% of that gap). Those of charged added O, of two holes and of two trapped electrons moved by up to 0.5. At the same structures, 16 r²SCAN levels differed in VASP by 0.04 eV, and 47 formation energies by 0.08 (root mean squares; 3 and 6% of that gap). At 15 sites this defect's formation energy at +1 was higher there, by 0.13 eV (9%) on average, for a reason that we haven't traced. From each method's conduction edge, 27 two-electron levels of added O, and of N, F or Cl in an O's place, lay on average 0.60 eV higher in r²SCAN than in the RPA with G₀W₀'s edge, and 0.42 higher in HSE06 (20 and 14% of G₀W₀'s gap). DD-PBE0's and HISS's differed from the RPA's by 2 and 4% of it (root mean squares).", "lab_check": "No energy or level of this defect in an amorphous film was compared with a measurement, so those and their trends with composition are unchecked. In crystals, the enthalpies of making ZnCl₂, GaCl₃ and InCl₃ from their metals' oxides and Cl₂, with O₂ given off, were compared with measured ones, at 298 K and with r²SCAN's harmonic modes. HSE06's were 0.06 eV off for each Cl (a root mean square; 25% of these small enthalpies), within our bar of 0.2 eV, r²SCAN's 28%, DD-PBE0's 24% and HISS's 9%. HSE06's changes between metals were off by 12% of the measured changes, within our bar of 50%. None has dispersion, which would lower these open crystals, so errors may cancel there. HSE06's gap of amorphous InGaZnO₄ is 21% under measured ones, and DD-PBE0's and HISS's are 8 to 9% over.", "cell": {"atoms": "In12 Ga12 Zn48 O84", "side_Å": 12.55, "film's_density_g/cm³": 5.7}, "site": "cell 5, site 107 (InGaZn2), an O that was chosen at random, apart from its cell's others", "that_O_in_the_perfect_film": {"its_metals_(and_how_many_O_each_has)": "Ga at 1.84 Å (4 O), Zn at 1.99 Å (4 O), In at 2.18 Å (5 O), Zn at 2.25 Å (5 O)", "Bader_charge_e": -1.3, "electron's_potential_energy_over_the_mean_at_O_eV": -0.24, "atoms_within_3.5_Å_of_it_xyz": "O 0.00 0.00 0.00; Ga -0.35 1.80 -0.13; Zn 0.18 -0.40 1.94; In -0.92 -1.31 -1.48; Zn 2.16 -0.56 -0.21; O 0.95 -2.27 -1.07; O 2.13 -0.80 1.76; O -2.18 2.05 -0.10; O 2.61 1.21 -0.91; O 0.00 2.42 -1.86; O -0.59 -2.29 1.97; O 0.45 2.83 1.20; O -2.83 -0.48 -1.24; O -2.76 -0.15 1.75; Ga -3.23 0.58 0.16; O -0.58 -0.43 -3.30; O -0.58 0.76 3.26"}, "cell's_gap_eV": {"r²SCAN": 1.16, "HSE06": 2.33, "DD-PBE0": 3.24, "HISS": 3.21, "HSE06, relaxed": 2.36}, "calculated_static_permittivity_in_the_correction": 12.2, "charges": [{"charge": "+1", "starting_structures": "26", "it_is": "a chloride ion", "its_anions": [{"atom": "Cl", "its_metals_(and_how_many_O_each_has)": "Ga at 2.50 Å (4 O), Zn at 2.60 Å (3 O), In at 2.63 Å (4 O), Zn at 2.70 Å (4 O)", "Bader_charge_e": -0.67}], "from_the_chosen_site_Å": 0.22, "film's_change": {"furthest_move": "Zn by 1.61 Å", "move_over_0.5_Å": "3 Zn, 2 O and 1 Ga", "bonds_broken": "3 Zn–O", "bonds_made": "1 Ga–O and 2 Zn–O"}, "atoms_within_3.5_Å_xyz": "Cl 0.00 0.00 0.00; Ga -0.51 2.45 -0.08; Zn 2.57 -0.34 -0.25; In -1.12 -1.53 -1.82; Zn 1.14 0.86 2.29; O 2.41 -0.49 1.68; O 0.56 -2.63 -1.40; O -2.28 2.10 -0.11; O 0.62 2.73 1.39; O 2.68 1.42 -1.00; O -0.04 2.60 -1.87; O -2.89 -0.52 -1.40; O -0.83 -2.57 1.83; Ga -3.27 0.60 -0.06; O -0.65 0.98 3.14", "its_own_atoms'_wavenumbers_cm⁻¹": [231, 205, 132], "formation_energy_eV": {"r²SCAN": 1.72, "HSE06": 2.05, "DD-PBE0": 2.43, "HISS": 2.47, "HSE06, relaxed": 2.07}, "of_which_the_images'_correction_in_r²SCAN_eV": 0.08, "to_add_for_a_free_energy_eV": {"against": "1 bar of Cl₂ and 0.2 bar of O₂"}}, {"charge": "−1", "starting_structures": "45, of which 28 shared their charge with a band, or had no bond to hold it", "it_is": "a chloride ion, with two electrons trapped near it", "its_anions": [{"atom": "Cl", "its_metals_(and_how_many_O_each_has)": "Ga at 2.49 Å (4 O), Zn at 2.51 Å (3 O), Zn at 2.62 Å (4 O), In at 2.78 Å (4 O)", "Bader_charge_e": -0.69}], "trapped_electrons": {"of_the_highest_filled_level": "In with 3 O has 23% (and gains 0.68 e), In with 4 O has 12% (and gains 0.33 e)", "closest_of_those_metals": "In–In at 2.79 Å, against 3.27 in the perfect film"}, "from_the_chosen_site_Å": 0.27, "film's_change": {"furthest_move": "O by 1.83 Å", "move_over_0.5_Å": "4 O, 2 Zn and 1 Ga", "bonds_broken": "1 In–O and 5 Zn–O", "bonds_made": "1 In–O, 1 Ga–O and 2 Zn–O"}, "atoms_within_3.5_Å_xyz": "Cl 0.00 0.00 0.00; Ga -0.59 2.42 -0.01; Zn 2.45 -0.42 -0.33; Zn 1.06 0.73 2.28; In -1.07 -1.73 -1.89; O 2.36 -0.59 1.63; O -2.35 1.96 -0.02; O 0.53 2.67 1.49; O -0.12 2.54 -1.78; O 2.64 1.36 -1.04; O -2.94 -0.75 -1.30; O -0.73 0.81 3.16; Ga -3.33 0.46 -0.06; In -0.06 -3.37 0.12; O -0.97 -2.75 1.90", "its_own_atoms'_wavenumbers_cm⁻¹": [216, 208, 136], "trapped_electrons'_Kohn–Sham_level_from_the_conduction_edge_eV": {"r²SCAN": -0.28, "HSE06": -0.89, "DD-PBE0": -1.71, "HISS": -1.37, "HSE06, relaxed": -0.94}, "formation_energy_eV": {"r²SCAN": 2.93, "HSE06": 2.85, "DD-PBE0": 2.48, "HISS": 2.76, "HSE06, relaxed": 2.82}, "of_which_the_images'_correction_in_r²SCAN_eV": 0.13, "to_add_for_a_free_energy_eV": {"against": "1 bar of Cl₂ and 0.2 bar of O₂"}}], "between_the_charges'_forms_in_r²SCAN_Å": {"+1 and −1": 0.2}, "levels_from_the_conduction_edge_eV": {"(+1/−1)": {"r²SCAN": 0.6, "HSE06": 0.4, "DD-PBE0": 0.03, "HISS": 0.15, "HSE06, relaxed": 0.38}}, "stablest_of_these_charges_at_the_conduction_edge,_before_any_hop": {"r²SCAN": "+1", "HSE06": "+1", "DD-PBE0": "+1", "HISS": "+1", "HSE06, relaxed": "+1"}, "those_methods_agree_on_it": true, "formation_energy_of_this_site's_bare_vacancy,_before_any_settling_elsewhere,_by_charge_eV": {"+2": {"r²SCAN": 4.0, "HSE06": 4.26, "DD-PBE0": 5.08, "HISS": 5.3, "HSE06, relaxed": 4.27}, "0": {"r²SCAN": 4.0, "HSE06": 3.84, "DD-PBE0": 3.91, "HISS": 4.35, "HSE06, relaxed": 3.84}}, "energy_of_filling_it_from_½Cl₂,_with_electrons_at_the_conduction_edge_eV": {"from charge 0 to +1": {"r²SCAN": -2.27, "HSE06": -1.79, "DD-PBE0": -1.48, "HISS": -1.88, "HSE06, relaxed": -1.76}, "from charge +2 to +1": {"r²SCAN": -2.27, "HSE06": -2.21, "DD-PBE0": -2.65, "HISS": -2.83, "HSE06, relaxed": -2.2}}, "if_it_parts_into_that_vacancy_and_a_distant_ion": {"added_ions_compared_in_this_cell": 1, "formation_energy_of_the_lowest_at_−1_eV": {"r²SCAN": -1.61, "HSE06": -1.48, "DD-PBE0": -1.9, "HISS": -2.0, "HSE06, relaxed": -1.51}, "its_sum_with_the_neutral_vacancy's_eV": {"r²SCAN": 2.39, "HSE06": 2.37, "DD-PBE0": 2.01, "HISS": 2.35, "HSE06, relaxed": 2.33}, "that_sum_over_the_searched_form_at_−1_eV": {"r²SCAN": -0.54, "HSE06": -0.48, "DD-PBE0": -0.47, "HISS": -0.42, "HSE06, relaxed": -0.49}, "level_(+1/−1)_with_that_sum,_from_the_conduction_edge_eV": {"r²SCAN": 0.33, "HSE06": 0.16, "DD-PBE0": -0.21, "HISS": -0.06, "HSE06, relaxed": 0.13}}, "repeats": [{"method": "r²SCAN in VASP 6.6.1, with its usual PAW potentials (In_d, Ga_d, Zn, O and Cl), at 600 eV and at the same k-point and structures. Where a filled level lies within 0.5 eV of the conduction edge, the lower of a singlet and a triplet is taken. A charged cell's PBEsol start warns of BRMIX, as it begins from neutral atoms. The gases, the alignment, the gap and the edge are VASP's own, the last two from a run at Γ alone.", "cell's_gap_eV": 1.16, "formation_energy_by_charge_eV": {"+1": 1.86, "−1": 3.02}, "level_(+1/−1)_from_the_conduction_edge_eV": 0.58}], "notes": ["At charge −1, in r²SCAN, the highest filled level lies over the conduction edge or within 0.3 eV of it, so in a larger cell the band may take its electrons.", "In r²SCAN, HSE06, DD-PBE0, HISS and relaxed HSE06 it's a shallow donor here, unless the ion can leave its site behind, and this form at −1 is at most metastable."], "note_on_the_runs": "A run of rough relaxations has up to four, with the time of all and the steps of the longest.", "run_times": ["rough r²SCAN relaxations of a search, in our DFT code, 35 runs (156 atoms): 87 to 3,068 s each on 4 vCPUs (AMD EPYC, Intel Xeon).", "relaxations with a learned potential, and not DFT (156 atoms): 5 s on one shared H100.", "r²SCAN relaxation and single point, in our DFT code, 2 runs (156 atoms): 313 to 669 s each on 8 vCPUs (Intel Xeon).", "single points in HSE06, DD-PBE0, HISS, with the search for lower states, in our DFT code, 2 runs (156 atoms): 41 to 86 s each on one H100.", "HSE06 relaxation and single point, in our DFT code, 2 runs (156 atoms): 24 to 43 s each on one H100.", "r²SCAN force constants by finite differences, in our DFT code, 3 runs (156 atoms): 158 to 496 s each on 8 vCPUs (AMD EPYC, Intel Xeon).", "the molecule Cl₂ in each method, with its modes, in our DFT code (2 atoms): 453 s on 8 vCPUs (Intel Xeon).", "the molecule O₂ in each method, in our DFT code (2 atoms): 50 s on one H200.", "rough r²SCAN relaxations of a search, in our DFT code (156 atoms): 44 s on 8 vCPUs (AMD EPYC).", "r²SCAN relaxation and single point, in our DFT code (156 atoms): 14 s on one H200.", "single points in HSE06, DD-PBE0, HISS, with the search for lower states, in our DFT code (156 atoms): 47 s on one H200.", "HSE06 relaxation and single point, in our DFT code (156 atoms): 18 s on one H200.", "single points in r²SCAN, HSE06, DD-PBE0, HISS, with the search for lower states, in our DFT code (156 atoms): 105 s on one H200.", "single points in HSE06, with the search for lower states, in our DFT code (156 atoms): 33 s on one H200."]}